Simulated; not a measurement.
{"material": "amorphous Zr₇₄La₂₆ oxide", "family": "optical oxide films and glasses", "design": {"base": "Zr", "second": "La", "second_percent": 26, "third": null, "third_percent": 0, "fourth": null, "fourth_percent": 0}, "nominal_atomic_percent": {"La": 9.06, "O": 65.16, "Zr": 25.78}, "method": "The learned potential PET-MAD-S 1.6 cooled 6 melts of about 100 atoms (starting temperature 4000 to 4500 K) at 89 to 99 K/ps, with its pressure corrected to DFT's, to 45% of their starting temperature, and then to 300 K in a few ps. r²SCAN+rVV10 then relaxed each glass's atoms and volume at 0 K. Springs kept the hot anions from pairing. So fast a quench leaves more disorder than a real glass has, and the composition may really crystallise or unmix. VASP then calculated the cells in r²SCAN+rVV10 at one k-point, without spin. A cell counts as relaxed if no force is over 0.15 eV/Å. A learned potential proposes how the ions follow a strain or a field, and directions in which it slides are pinned. That can leave one cell's modulus a fifth too high. The moduli are Voigt's averages, an upper bound. Neighbours are counted within 1.32 times the cation's usual distance to its three nearest anions, and their means are over the cations. The mean bond length averages each kind of bond's median. The formation energy is from the elements' crystals and molecules, whose runs had their own cutoff and k-meshes, with no correction. The electrons' responses are plain r²SCAN's. The spectrum is of independent electrons on a finer mesh, with the empty bands raised by HSE06's shift. Tauc's line is fitted where α is 30,000 to 200,000 per cm, and no gap is given where it ends well below the cells' lowest transitions. The index is at 633 nm, from ε∞ in a finite field, with that spectrum's dispersion.", "check_against_measurements": {"summary": "Against measurements on dense films and bulk glasses of oxides and oxynitrides, this method's mean error, and its root-mean-square error in a change, were: density 1% low and 5% (45 cases); Young's modulus 18% low and 21% (29 cases); index 1% high and 3% (34 cases); dielectric constant κ 3% low and 37% (76 cases); Tauc gap 13% low and 23% (31 cases, and 1 with no value). Over amorphous materials of all sorts, they were 1% high and 2% for 50 bond lengths, and 1% high and 13% for 53 coordination numbers. No formation energy or thermal conductivity was compared.", "properties": {"density": {"bar": "met", "least_change_taken_as_resolved": "12%"}, "Young's modulus": {"bar": "missed, with an error in a change of 21% (23% among films), against a bar of 11% and 64% for predicting no change", "least_change_taken_as_resolved": "26%"}, "refractive index": {"bar": "missed, with an error in a change of 4.1% among films, against a bar of 3.5% and 19% for predicting no change", "least_change_taken_as_resolved": "7%"}, "dielectric constant κ": {"bar": "missed, with an error in a change of 37% (45% among films), against a bar of 15% and 90% for predicting no change", "least_change_taken_as_resolved": "57%"}, "Tauc gap": {"bar": "missed, with an error in a change of 23%, against a bar of 9% and 39% for predicting no change", "least_change_taken_as_resolved": "26%"}, "mean bond length": {"bar": "missed, with an error in a change of 2.7% among films, against a bar of 2% and 22% for predicting no change", "least_change_taken_as_resolved": "4%"}, "mean coordination number": {"bar": "missed, with an error in a change of 13% (15% among films), against a bar of 10% and 69% for predicting no change", "least_change_taken_as_resolved": "17%"}}}, "known_limit": "In the comparison with measurements, five of nine films with much La or Zr had a calculated κ of 1.6 to 1.8 times the measured one, though two of LaLuO₃ had a third too little. So a rise in κ that comes from adding either may not be real.", "density_g_per_cm3": {"mean": 5.649, "standard_error": 0.041, "cells": 6}, "youngs_modulus_gpa": {"mean": 116.857, "standard_error": 7.027, "cells": 6}, "refractive_index": {"mean": 2.146, "standard_error": 0.003, "cells": 4}, "static_dielectric_constant": {"mean": 23.879, "standard_error": 0.694, "cells": 4}, "tauc_gap_ev": {"mean": 5.154, "standard_error": 0.031, "cells": 4}, "mean_coordination": {"mean": 6.552, "standard_error": 0.058, "cells": 6}, "mean_bond_length_angstrom": {"mean": 2.232, "standard_error": 0.004, "cells": 6}, "formation_energy_ev_per_atom": {"mean": -3.699, "standard_error": 0.007, "cells": 6}, "reuss_lower_bound_on_youngs_modulus_gpa": 105.533, "neighbours": {"La": {"O": {"number": 7.463, "median_distance_angstrom": 2.499}}, "O": {"La": {"number": 1.025, "median_distance_angstrom": 2.499}, "Zr": {"number": 2.476, "median_distance_angstrom": 2.121}}, "Zr": {"O": {"number": 6.237, "median_distance_angstrom": 2.121}}}, "spectrum": {"note": "Near and below the gap it includes the defect states that so fast a quench leaves.", "photon_energy_ev": [4.2, 4.7, 5.2, 5.7, 6.2, 6.7, 7.2, 7.7, 8.2], "epsilon_2": [0.0, 0.0, 0.059, 0.573, 1.974, 3.847, 5.229, 5.73, 5.609]}, "notes_on_the_results": {"remarks": ["HSE06's highest filled and lowest empty levels at Γ, which may be a defect's, lie 4.80, 5.28, 4.91, 4.84 eV apart in the cells. It puts the six levels on each side of the gap 1.10 eV further apart, on average, than r²SCAN does.", "Tauc's line is fitted to the cells' mean r²SCAN spectrum of independent electrons, raised by that much, where α is 30,000 to 200,000 cm⁻¹. α first reaches 10,000 cm⁻¹ at 5.30 eV and 100,000 cm⁻¹ at 5.90 eV.", "The cells' own indices are 2.140, 2.150, 2.141, 2.152, and those cells' mean density is 5.693 g/cm³."]}, "run_times": ["melt and quench on the learned potential PET-MAD-S 1.6 (with VASP's single points, to correct its pressure), 6 runs (98 to 103 atoms): 4,553 to 8,052 s each on 4 vCPUs (AMD EPYC, Intel Xeon).", "r²SCAN+rVV10 relaxation in VASP, 6 runs (98 to 103 atoms): 388 to 1,255 s each on 16 vCPUs (AMD EPYC, Intel Xeon).", "r²SCAN response to a field in VASP, 4 runs (98 to 103 atoms): 1,866 to 3,425 s each on 16 vCPUs (AMD EPYC, Intel Xeon).", "r²SCAN+rVV10 force constants in VASP, 4 runs (98 to 103 atoms): 763 to 1,413 s each on 16 vCPUs (AMD EPYC, Intel Xeon).", "r²SCAN+rVV10 elastic constants in VASP, 6 runs (98 to 103 atoms): 898 to 2,430 s each on 16 vCPUs (AMD EPYC, Intel Xeon).", "HSE06 levels in VASP, 4 runs (98 to 103 atoms): 338 to 695 s each on 16 vCPUs (AMD EPYC).", "r²SCAN optical spectrum in VASP, 4 runs (98 to 103 atoms): 948 to 1,513 s each on 16 vCPUs (AMD EPYC, Intel Xeon)."]}